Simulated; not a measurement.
{"formula": "SrCuAu4Sn2", "space_group": "R-3m", "property": "Mössbauer parameters", "of": {"nucleus": "197Au"}, "method": {"name": "r²SCAN", "program": "dft", "known_error": "Those of linear gold(I) were 11 to 38% too small, and those of square-planar gold(III) up to 1.9 mm/s off, most of all where the measured one is near zero."}, "notes": ["Spin–orbit coupling is left out, which can move the gradients at and beside Au and Sn. In our tests it moved some heavy elements' by next to nothing, and Bi's in Bi₂Se₃ by over half.", "The line was fitted to shifts from −1.47 to +2.45 mm/s, so one outside that range may be further off."], "values": {"sites": {"Au1": {"isomer_shift_mm_per_s": null, "quadrupole_splitting_mm_per_s": 0.86, "Vzz_1e21_V_per_m2": 8.09, "asymmetry": 0, "Vzz_axis": "along c (towards a neighbouring Sn)"}, "Au2": {"isomer_shift_mm_per_s": null, "quadrupole_splitting_mm_per_s": 1.25, "Vzz_1e21_V_per_m2": 11.8, "asymmetry": 0, "Vzz_axis": "along c (towards a neighbouring Cu)"}}}, "structure": {"cell": {"a": 4.619, "c": 28.272}, "sites": [["Sr", "3a", 0, 0, 0], ["Cu", "3b", 0, 0, 0.5], ["Au", "6c", 0, 0, 0.1454], ["Au", "6c", 0, 0, 0.4044], ["Sn", "6c", 0, 0, 0.2448]], "relaxed_in": "r²SCAN", "starting_structure": "a calculated one from the Alexandria database"}, "ground_state": {"method": "r²SCAN", "program": "dft", "energy_above_hull_meV_per_atom": 77, "magnetic_order": "none"}, "notes_on_the_results": {"notes": ["The parameters are for atoms at rest. Velocities are for the γ ray of 77.3 keV. The splitting has the sign of eQVzz, for the ground level's tabulated quadrupole moment Q of +547 mb (Stone, IAEA, INDC(NDS)-0833, 2021). A site's number counts its element's sites in the structure's order.", "At Au1 the isomer shift comes out as +0.99 mm/s.", "At Au2 the isomer shift comes out as +4.96 mm/s.", "By Löwdin's projections in the DFT code, Au1's d orbitals hold 9.72 electrons, and dxy + dx²−y² − (dxz + dyz)/2 − dz² is +0.03, with z along the axis of Vzz; Au2's d orbitals hold 9.67 electrons, and dxy + dx²−y² − (dxz + dyz)/2 − dz² is −0.05, with z along the axis of Vzz. These counts move charge from anions to cations, so they compare only between sites with like neighbours, and to about 0.03 electron. A positive imbalance makes Vzz more positive, but uneven p orbitals, which aren't counted, often outweigh it.", "The isomer shift is against a source in Pt, from the density at the nucleus by a straight line that is fitted to the measured shifts of 12 sites. It misses those by nearly a fifth of their range, so the shift isn't given as a value."]}, "run_times": {"this_property": ["r²SCAN single point with electric field gradients (8 atoms, 2,700 k-points): 2.1 min on 4 vCPUs (Intel Xeon).", "r²SCAN single point with electric field gradients on a coarser k-mesh as a check (8 atoms, 1,323 k-points): 84 s on 4 vCPUs (Intel Xeon).", "r²SCAN single point (8 atoms, 578 k-points): 29 s on 4 vCPUs (AMD EPYC).", "Together these used 16 vCPU-minutes."]}}